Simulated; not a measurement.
{"series": "TiCl4* + AlH3* → AlH3Cl* + TiCl3*, on the clean faces of conductors", "what_changes": "the face", "about": "These values are gathered from the members' own records, and the series may have further members that aren't given here. A pair of members is compared in the methods that have both. The methods disagree on it if two put it in opposite orders, each by more than any stated margin, and it's otherwise too close to tell if one is within that margin. Signs are counted likewise. A percentage is null where the mean size is within the margin. Agreement between methods doesn't show that they're right.", "quantities": [{"quantity": "the reaction's energy, in eV", "methods_and_checks": ["Plane-wave PAW DFT. rev-vdW-DF2 made the structures and vibrations, from starts that learned potentials proposed, and r²SCAN+rVV10, optB88-vdW and RPBE are single points on those structures. optB88-vdW is close kin to rev-vdW-DF2, so their agreement shows little, and RPBE has no dispersion, so it binds large fragments too weakly. A star marks what is adsorbed. Each fragment is alone in its cell on a clean face, where a film that grows is crowded and rough. Energies are electronic, with no zero-point energy unless they say so. Against 9 binding energies of H, O and small molecules on Ru, Rh and Ir, derived from measurements, the mean absolute error was 0.33 eV (29% of the mean size) in rev-vdW-DF2, 0.49 (43%) in r²SCAN+rVV10, 0.33 (29%) in optB88-vdW and 0.29 (25%) in RPBE. In rev-vdW-DF2, all of them were too strong. RPBE's error is mostly that of NH₃ and two alkanes, which it binds too weakly or not at all. In rev-vdW-DF2, 7 differences between them of over 0.2 eV (0.61 on average) were 25% off, and 100% had the right sign. So rev-vdW-DF2 missed our pass mark (0.2 eV and 25%, with differences under 50% off and 85% right in sign). Trends between faces are barely tested. No measured case had a halogen, a precursor or a large ligand, or was on Mo or a compound. In all 26 whole reactions that were checked against tabulated enthalpies (of metal halides, carbonyls and RuO₄), all four methods put the way from the gaseous precursor to the film too far uphill, by a mean 1.6 to 1.9 eV a molecule (47% to 57% of the mean size). Their spread doesn't show this error, and how it's shared among the steps is unknown."], "members": [{"member": "Al₃Ti(110)", "note": "TiCl3* has a moment in r²SCAN+rVV10 that differs from rev-vdW-DF2's by over 2 μB, so that energy may include the slab's own magnetism.", "rev-vdW-DF2": 0.26, "r²SCAN+rVV10": 0.12, "optB88-vdW": 0.29, "RPBE": 0.14}, {"member": "γ-TiAl(110)", "note": "AlH3Cl* is 0.11 eV higher in rev-vdW-DF2 in the lowest pose found with no bond past the usual limit. TiCl3* has a moment, but r²SCAN+rVV10 would make the whole slab a magnet. So that method ran without spin, and its energy includes rev-vdW-DF2's change with spin, of -0.01 eV. TiCl3* has a moment in RPBE that differs from rev-vdW-DF2's by over 2 μB, so that energy may include the slab's own magnetism.", "rev-vdW-DF2": -0.12, "r²SCAN+rVV10": -0.13, "optB88-vdW": -0.14, "RPBE": -0.34}], "agreement": {"margin": 0.05, "all methods but RPBE": {"on_each_member's_sign": {"agree": 2, "disagree": 0}, "on_each_pair's_order": {"agree": 1, "disagree": 0}}, "all methods": {"on_each_member's_sign": {"agree": 2, "disagree": 0}, "on_each_pair's_order": {"agree": 1, "disagree": 0}}, "r²SCAN+rVV10 against rev-vdW-DF2": {"on_each_member's_sign": {"agree": 2, "disagree": 0}, "on_each_pair's_order": {"agree": 1, "disagree": 0}, "mean_difference": -0.075, "mean_absolute_difference_as_percent_of_the_mean_size": 39.5, "mean_absolute_difference_in_changes_between_members_as_percent_of_their_mean_size": 34.2}, "optB88-vdW against rev-vdW-DF2": {"on_each_member's_sign": {"agree": 2, "disagree": 0}, "on_each_pair's_order": {"agree": 1, "disagree": 0}, "mean_difference": 0.005, "mean_absolute_difference_as_percent_of_the_mean_size": 13.2, "mean_absolute_difference_in_changes_between_members_as_percent_of_their_mean_size": 13.2}, "RPBE against rev-vdW-DF2": {"on_each_member's_sign": {"agree": 2, "disagree": 0}, "on_each_pair's_order": {"agree": 1, "disagree": 0}, "mean_difference": -0.17, "mean_absolute_difference_as_percent_of_the_mean_size": 89.5, "mean_absolute_difference_in_changes_between_members_as_percent_of_their_mean_size": 26.3}}}, {"quantity": "the barrier, as the rise from the reactants to the highest of them, the top and the products, in eV", "methods_and_checks": ["Plane-wave PAW DFT. rev-vdW-DF2 made the structures and vibrations, from starts that learned potentials proposed, and r²SCAN+rVV10, optB88-vdW and RPBE are single points on those structures. optB88-vdW is close kin to rev-vdW-DF2, so their agreement shows little, and RPBE has no dispersion, so it binds large fragments too weakly. A star marks what is adsorbed. Each fragment is alone in its cell on a clean face, where a film that grows is crowded and rough. Energies are electronic, with no zero-point energy unless they say so. Against 15 barriers of small molecules on Ru, Rh, Ir and NiAl, derived from measurements (three are those of functionals that match molecular beams, one of them RPBE), the mean absolute error was 0.41 eV (46% of the mean size) in rev-vdW-DF2, 0.50 (55%) in r²SCAN+rVV10, 0.35 (39%) in optB88-vdW and 0.16 (18%) in RPBE. On average rev-vdW-DF2 put the 7 from the gas 0.56 eV (77%) too low, the 5 splittings on the surface 0.29 eV (31%) too low and the 3 recombinations 0.28 eV (22%) too high. In rev-vdW-DF2, 29 differences between them of over 0.2 eV (0.87 on average) were 58% off, and 86% had the right sign. So rev-vdW-DF2 missed our pass mark (0.2 eV and 25%, with differences under 50% off and 85% right in sign). RPBE met it. Trends between faces are barely tested. No measured case had a halogen, a precursor or a large ligand, or was on Mo or a silicide. In all 26 whole reactions that were checked against tabulated enthalpies (of metal halides, carbonyls and RuO₄), all four methods put the way from the gaseous precursor to the film too far uphill, by a mean 1.6 to 1.9 eV a molecule (47% to 57% of the mean size). Their spread doesn't show this error, and how it's shared among the steps is unknown."], "members": [{"member": "Al₃Ti(110)", "note": "TiCl3* has a moment in r²SCAN+rVV10 that differs from rev-vdW-DF2's by over 2 μB, so that energy may include the slab's own magnetism.", "rev-vdW-DF2": 0.63, "r²SCAN+rVV10": 0.66, "optB88-vdW": 0.66, "RPBE": 0.67}, {"member": "γ-TiAl(110)", "note": "AlH3Cl* is 0.11 eV higher in rev-vdW-DF2 in the lowest pose found with no bond past the usual limit. TiCl3* has a moment, but r²SCAN+rVV10 would make the whole slab a magnet. So that method ran without spin, and its energy includes rev-vdW-DF2's change with spin, of -0.01 eV. TiCl3* has a moment in RPBE that differs from rev-vdW-DF2's by over 2 μB, so that energy may include the slab's own magnetism.", "rev-vdW-DF2": 0.42, "r²SCAN+rVV10": 0.42, "optB88-vdW": 0.39, "RPBE": 0.5}], "agreement": {"margin": 0.05, "all methods but RPBE": {"on_each_member's_sign": {"agree": 2, "disagree": 0}, "on_each_pair's_order": {"agree": 1, "disagree": 0}}, "all methods": {"on_each_member's_sign": {"agree": 2, "disagree": 0}, "on_each_pair's_order": {"agree": 1, "disagree": 0}}, "r²SCAN+rVV10 against rev-vdW-DF2": {"on_each_member's_sign": {"agree": 2, "disagree": 0}, "on_each_pair's_order": {"agree": 1, "disagree": 0}, "mean_difference": 0.015, "mean_absolute_difference_as_percent_of_the_mean_size": 2.9, "mean_absolute_difference_in_changes_between_members_as_percent_of_their_mean_size": 14.3}, "optB88-vdW against rev-vdW-DF2": {"on_each_member's_sign": {"agree": 2, "disagree": 0}, "on_each_pair's_order": {"agree": 1, "disagree": 0}, "mean_difference": 0.0, "mean_absolute_difference_as_percent_of_the_mean_size": 5.7, "mean_absolute_difference_in_changes_between_members_as_percent_of_their_mean_size": 28.6}, "RPBE against rev-vdW-DF2": {"on_each_member's_sign": {"agree": 2, "disagree": 0}, "on_each_pair's_order": {"agree": 1, "disagree": 0}, "mean_difference": 0.06, "mean_absolute_difference_as_percent_of_the_mean_size": 11.4, "mean_absolute_difference_in_changes_between_members_as_percent_of_their_mean_size": 19.0}}}]}